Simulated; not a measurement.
{"formula": "CaB2C2", "space_group": "I4/mcm", "property": "pair of antisites", "of": {"defect": "B and Ca on each other's sites", "ends_as": "another defect, in which an exchanged atom lies far from the site that it was given", "charge": 0}, "method": {"name": "r²SCAN supercell, relaxed in a fixed cell", "program": "dft", "known_error": "It wasn't checked against measurement; in our tests larger cells changed it by up to 0.52 eV, and may change it by more where the two atoms aren't neighbours or leave their sites."}, "notes": ["Two nearby atoms of unlike elements, from among B and Ca, were exchanged in a supercell of 80 atoms that repeats every 10.6 Å, and all atoms were relaxed in the fixed cell.", "Only the neutral defect was calculated, though in a crystal with a gap a charged one may cost less."], "caution": "Some of these results are doubtful; see the notes after them.", "structure": {"cell": {"a": 5.346, "c": 7.391}, "sites": [["Ca", "4a", 0, 0, 0.25], ["B", "8h", 0.1385, 0.6385, 0], ["C", "8h", 0.3404, 0.8404, 0]], "relaxed_in": "r²SCAN", "starting_structure": "a calculated one from the Materials Project"}, "values": {"energy_to_exchange_two_nearby_atoms_eV": 9.73}, "ground_state": {"method": "r²SCAN", "program": "dft", "energy_above_hull_meV_per_atom": 0, "magnetic_order": "none"}, "notes_on_the_results": {"notes": ["The cheapest pair that stays exchanged is B–Ca (3.95 Å), whose exchange takes 9.73 eV.", "The exchanged Ca ends 1.6 Å and the exchanged B ends 1.7 Å from the site that it was given, so the energy is that of what the swap turns into, and not of a plain pair of antisites. The distances that shorten by 0.4 Å or more, to under 3.6 Å, are 1 Ca–Ca from 3.95 to 3.25 Å, 2 B–C from 2.73 to 1.56 Å, 1 B–Ca from 3.98 to 2.51 Å, 1 B–Ca from 3.70 to 2.54 Å, 1 C–Ca from 3.70 to 2.49 Å, 1 B–Ca from 3.98 to 2.65 Å and 15 more, which may include new bonds. In all, 1 B, 1 Ca and 1 C move by 0.9 to 1.7 Å.", "The crystal's gap in r²SCAN is 0.67 eV, and the swap leaves 2.0 electrons in it, about 0.4 eV above the valence band.", "A learned potential (PET-OMat) gave DFT its first guess. It also pushed the atoms around this pair to look for other minima, and the lowest that it reached in that way led DFT to the form that counts. Also relaxed: B–Ca (3.95 Å) from its first guess, 0.32 eV higher. B–Ca (2.77 Å) doesn't count, since on relaxing one of the two atoms goes back to its own site. But the exchange of B–Ca (2.77 Å) then leaves another defect, with an atom of B 1.6 Å from the nearest B site. That takes only about 7.2 eV, on the relaxation's k-points and with no further check, so the crystal may disorder more easily than its swap suggests.", "The remaining notes are on the crystal's structure and ground state.", "At its size, the gap in r²SCAN is typically 20 to 40% too narrow, by our tests, and can be under half the real one."]}, "run_times": {"this_property": ["The learned potential PET-OMat, relaxations of a supercell with an antisite pair, 2 runs (80 atoms, 1 defect position): 41 s to 1.9 min each on 16 vCPUs (AMD EPYC).", "r²SCAN relaxation in a fixed cell, 5 runs (80 atoms, 16 k-points): from 28 s (5 steps) to 1.9 min (22 steps) on 16 vCPUs (AMD EPYC), summing to 4.9 min.", "r²SCAN single point, 9 runs (80 atoms): from 37 s (16 k-points, spin-polarised) to 77 s (75 k-points) on 16 vCPUs (AMD EPYC), summing to 6.7 min.", "r²SCAN single point, 2 runs (10 atoms): 6 s (128 k-points) and 9 s (600 k-points) on 4 vCPUs (AMD EPYC).", "Together these used 3.8 vCPU-hours.", "Its runs, timed or not, include those on the perfect crystal."]}}